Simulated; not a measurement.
{"formula": "Sr5CaSe6", "space_group": "C2/m", "property": "Bader charges", "method": {"name": "r²SCAN+rVV10, with Bader's analysis of the density", "program": "our DFT code", "known_error": "In our tests on over 100 crystals, our DFT code's and VASP's mean charges of an element differed by 0.01 e in the median, and by about 0.3 e at most, in perchlorates, where our DFT code's match a calculation with all the electrons."}, "notes": ["A Bader charge is not an oxidation state: in a salt it's usually smaller, and in an alloy it also counts how the atoms share the space.", "Our own script averages the atoms' charges, and gives any maximum of the density on a bond between two like atoms of a non-metal or metalloid to those atoms.", "The remaining notes are on the crystal's structure and ground state.", "The gap in r²SCAN+rVV10 is typically 20 to 30% too narrow, by our tests."], "values": {"mean_charges_e": {"Sr": 1.5, "Ca": 1.52, "Se": -1.5}, "mean_basin_volumes_Å3": {"Sr": 19.3, "Ca": 14.5, "Se": 40.7}}, "structure": {"cell": {"a": 7.581, "b": 13.13, "c": 7.579, "beta": 109.49}, "sites": [["Sr", "2a", 0, 0, 0], ["Sr", "4g", 0, 0.3324, 0], ["Sr", "4h", 0, 0.1665, 0.5], ["Ca", "2d", 0, 0.5, 0.5], ["Se", "4i", 0.256, 0, 0.7455], ["Se", "8j", 0.2449, 0.3369, 0.7457]], "relaxed_in": "r²SCAN+rVV10", "starting_structure": "a calculated one from the Alexandria database"}, "ground_state": {"method": "r²SCAN+rVV10", "program": "our DFT code", "energy_above_hull_meV_per_atom": 8, "magnetic_order": "none"}, "run_times": {"this_property": ["Our DFT code, r²SCAN+rVV10 single point with Bader charges (12 atoms, 5×5×5 k-mesh): 14 s on 16 vCPUs (AMD EPYC)."]}}